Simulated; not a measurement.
{"formula": "Eu3PbN", "space_group": "Pm-3m", "property": "orbital make-up of the electronic states", "method": {"name": "r²SCAN+rVV10, with Löwdin's projections of the states", "program": "our DFT code", "known_error": "In our tests on 61 crystals, our DFT code and VASP agreed within 0.05 eV on a centre and 1 point on a share nine times in ten, but another choice of orbitals often changes a share by 10 to 60% of itself, and typically moves a centre by 0.1 eV, or by 0.3 for an early metal's d and 0.7 for a metal's p."}, "notes": ["Our DFT code projects the states on free atoms' orbitals, made orthogonal by Löwdin's method, and our own script averages over energy, so counts and shares are approximate.", "A shell's centre is the mean energy of the middle 80% of its filled states, over all its element's atoms, and its marks are the means around their 10% and 90% points. Its count includes its share of the bonds, so a formally empty shell has one too.", "What a shell has below the lowest energy that is counted, as in the 2s bands of N, O and F, is left out, so its count can be short.", "Energies are from the Fermi level, and states are counted down to −12 eV, or −17 for Pb 6s. A shell may have gaps between its marks, so its centre is a mean and needn't be a level. Weight in a distant band can pull a mark far out, and the centre too.", "Densities of states are of both spins, and are converged to about 5%, except beside narrow peaks and in dips. Those at the Fermi level are averaged over about 0.1 eV, so beside a steep edge they take in its tail.", "The rest of the states lies in shells that aren't named, such as most elements' outer s, or in no orbital, as between the atoms. Most metals' empty p shells aren't projected on, so their neighbours' counts and shares take in part of that weight.", "The d shell of Eu is wide enough to take in part of the neighbours' states, so its weight in the filled states and at the Fermi level can be too high.", "These states are calculated without spin–orbit coupling, which would split Eu 4f and Pb 6p.", "The remaining notes are on the crystal's structure and ground state.", "r²SCAN puts Eu's filled 4f levels too high, which narrows the gap of a compound of divalent Eu or closes it, and its volume can be 5% too small. It also binds trivalent Eu too weakly, by about 0.6 eV for each Eu atom beyond its usual error, in our test against measurement."], "caution": "The crystal's structure or ground state is in some doubt; see the notes after the results.", "values": {"filled_shells": {"Eu 5d": {"electrons_per_atom": 1.4, "centre_eV": -1.77, "lower_mark_eV": -5.7, "upper_mark_eV": -0.3}, "Eu 4f": {"electrons_per_atom": 6.7, "centre_eV": -0.35, "lower_mark_eV": -0.7, "upper_mark_eV": -0.1}, "Pb 6s": {"electrons_per_atom": 1.4, "centre_eV": -7.96, "lower_mark_eV": -8.2, "upper_mark_eV": -7.6}, "Pb 6p": {"electrons_per_atom": 3.0, "centre_eV": -1.13, "lower_mark_eV": -2.2, "upper_mark_eV": -0.4}, "N 2p": {"electrons_per_atom": 4.0, "centre_eV": -2.35, "lower_mark_eV": -3.3, "upper_mark_eV": -1.4}}, "states_at_the_fermi_level_per_eV_per_atom": 1.89, "mean_states_per_eV_per_atom_in_ranges_from_the_fermi_level": {"−1.5 to 0 eV": 3.27, "−0.3 to 0 eV": 5.47, "0 to 0.3 eV": 0.68, "0 to 1.5 eV": 0.3}, "shares_at_the_fermi_level_percent": {"Eu 4f": 82, "Eu 5d": 10, "Pb 6p": 4, "N 2p": 3, "the rest": 1}, "states_at_the_fermi_level_per_eV_per_atom_of_its_element": {"Eu 5d": 0.31, "Eu 4f": 2.58, "Pb 6s": 0.003, "Pb 6p": 0.35, "N 2p": 0.27}}, "structure": {"cell": {"a": 5.015}, "sites": [["Eu", "3c", 0, 0.5, 0.5], ["Pb", "1a", 0, 0, 0], ["N", "1b", 0.5, 0.5, 0.5]], "relaxed_in": "r²SCAN+rVV10", "starting_structure": "a calculated one, made by putting other elements into a structure from the Materials Project or the Crystallography Open Database and relaxing it with the learned potential PET-OMat"}, "ground_state": {"method": "r²SCAN+rVV10", "program": "our DFT code", "energy_above_hull_meV_per_atom": 0, "magnetic_order": "ferromagnetic"}, "notes_on_the_results": {"notes": ["Within 1.5 eV of the Fermi level the density of states, per eV and atom and averaged over about 0.1 eV, is highest (9.79) at −0.35 eV. It stays above half of that from −0.53 to −0.12 eV. Within 1.5 eV of the Fermi level it is lowest (0.074) at +0.45 eV.", "The remaining notes are on the crystal's structure and ground state.", "Spin–orbit coupling takes the ground state's density of states at the Fermi level from 1.89 to 2.52 per eV per atom. So large a change may come from a sharp peak, and is then unreliable.", "r²SCAN+rVV10 can choose the wrong magnetic order in a metal."]}, "run_times": {"this_property": ["Our DFT code, r²SCAN+rVV10 single point with density of states (5 atoms, 7×7×7 k-mesh, 13×13×13 k-mesh for the density of states, spin-polarised): 58 s on 4 vCPUs (Intel Xeon)."]}}